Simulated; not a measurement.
{"formula": "Mn9Al2Si8O24(OH)8", "space_group": "P-1", "property": "magnetic ordering temperature, exchange couplings and magnons", "method": {"name": "r²SCAN+U (U = 1.7 eV on Mn) fit to collinear orders' energies, with a classical Monte Carlo", "program": "The DFT code and UppASD 6.0.2", "known_error": "On oxides and fluorides with a U it was mostly too low, and came within a quarter of the measured ordering temperature for 7 of 9 in our first test but only 1 of 11 in a second, where it gave 0.1 to 2 times the measured one, and it was far too high for a ferromagnetic iodide."}, "notes": ["These values belong to the calculated collinear order, which may well not be the real one, and another order would have others.", "The couplings are from the energies of collinear orders, with the relaxed crystal held. 23 runs were made, in cells of up to 118 atoms. The k-meshes have 8 to 18 points.", "The model leaves out anisotropy, which can hold a collinear order against a small gain.", "The Curie–Weiss temperature is much rougher than an ordering temperature, and can have the wrong sign where couplings compete.", "A coupling's neighbours are the number of such pairs that an atom of its first site has, on average.", "With the same couplings, quantum spins S would have mean-field and Curie–Weiss temperatures (S + 1)/S times as large as these classical ones.", "With a U the couplings and magnons may still be too strong. Classical spins order too low, which can hide that in the temperature.", "An element's sites are numbered as they come in the structure.", "The remaining notes are on the crystal's structure and ground state.", "In our tests on oxides of divalent Mn or Ni, the gap in r²SCAN with a U was mostly too narrow, by up to 1.8 eV.", "r²SCAN+U can choose the wrong magnetic order, or give one to a crystal that really has none."], "caution": "Some of these results are doubtful; see the notes after them.", "structure": {"cell": {"a": 7.641, "b": 8.347, "c": 10.38, "alpha": 104.15, "beta": 104.57, "gamma": 93.93}, "sites": [["Mn", "1a", 0, 0, 0], ["Mn", "2i", 0.1203, 0.1635, 0.5568], ["Mn", "2i", 0.1394, 0.3904, 0.0718], ["Mn", "2i", 0.4195, 0.1645, 0.2015], ["Mn", "2i", 0.446, 0.4289, 0.7262], ["Al", "2i", 0.267, 0.7794, 0.1316], ["H", "2i", 0.0221, 0.3254, 0.8074], ["H", "2i", 0.1362, 0.9891, 0.2705], ["H", "2i", 0.3891, 0.5739, 0.9895], ["H", "2i", 0.5007, 0.0159, 0.6264], ["Si", "2i", 0.1797, 0.7429, 0.7991], ["Si", "2i", 0.2062, 0.4321, 0.398], ["Si", "2i", 0.3024, 0.8098, 0.4523], ["Si", "2i", 0.3137, 0.1141, 0.8575], ["O", "2i", 0.011, 0.6284, 0.6754], ["O", "2i", 0.0543, 0.6381, 0.1323], ["O", "2i", 0.1214, 0.7674, 0.9436], ["O", "2i", 0.1396, 0.9252, 0.4421], ["O", "2i", 0.1766, 0.9829, 0.1883], ["O", "2i", 0.1995, 0.9267, 0.7695], ["O", "2i", 0.2275, 0.6322, 0.4673], ["O", "2i", 0.2472, 0.1652, 0.9983], ["O", "2i", 0.2552, 0.2422, 0.7638], ["O", "2i", 0.2734, 0.3442, 0.5199], ["O", "2i", 0.3133, 0.3958, 0.2791], ["O", "2i", 0.3555, 0.5761, 0.0738], ["O", "2i", 0.3651, 0.6622, 0.8054], ["O", "2i", 0.3851, 0.7872, 0.3204], ["O", "2i", 0.4661, 0.8932, 0.5967], ["O", "2i", 0.471, 0.9053, 0.1162]], "relaxed_in": "r²SCAN+U (U = 1.7 eV on Mn)", "starting_structure": "a measured one from the Crystallography Open Database"}, "values": {"curie_temperature_K": null, "mean_field_temperature_K": null, "curie_weiss_temperature_K": -46, "model_keeps_the_order": false, "magnon_bandwidth_meV": null, "mean_spins_with_what_they_induce_μB": {"Mn1": 5.0, "Mn2": 5.0, "Mn3": 5.0, "Mn4": 5.0, "Mn5": 5.0}, "chief_couplings": [{"pair": "Mn2–Mn2", "distance_Å": 2.98, "neighbours": 1, "spins": "opposed", "J_meV": -19.5}, {"pair": "Mn2–Mn5", "distance_Å": 3.05, "neighbours": 1, "spins": "opposed", "J_meV": -8.5}, {"pair": "Mn1–Mn3", "distance_Å": 3.2, "neighbours": 2, "spins": "opposed", "J_meV": -3.8}, {"pair": "Mn3–Mn4", "distance_Å": 3.21, "neighbours": 1, "spins": "opposed", "J_meV": -2.2}, {"pair": "Mn3–Mn3", "distance_Å": 3.22, "neighbours": 1, "spins": "parallel", "J_meV": -2.1}, {"pair": "Mn1–Mn4", "distance_Å": 3.34, "neighbours": 2, "spins": "parallel", "J_meV": 0.43}, {"pair": "Mn3–Mn5", "distance_Å": 3.34, "neighbours": 1, "spins": "half opposed", "J_meV": -0.7}, {"pair": "Mn2–Mn4", "distance_Å": 5.14, "neighbours": 1, "spins": "half opposed", "J_meV": -0.6}, {"pair": "Mn4–Mn5", "distance_Å": 5.32, "neighbours": 1, "spins": "half opposed", "J_meV": -0.7}]}, "ground_state": {"method": "r²SCAN+U", "program": "dft", "energy_above_hull_meV_per_atom": 0, "magnetic_order": "ferrimagnetic", "kind_of_order_is_decided_in_this_method": false}, "notes_on_the_results": {"notes": ["They are fitted to E = −Σ J e·e over pairs of unit vectors, so a positive J favours parallel spins. There are 16 couplings, out to 5.3 Å, which take in those of longer bonds. Of the couplings, 7 are too small to tell from none, and taken as none. The fit has no separate term for one bond within that reach, at 5.36 Å, so its coupling is either missing or taken in by others. The fit misses the energies by 0.17 meV per spin, where those energies span 11 meV per spin. With only 8 of the couplings it misses by 0.25, so the others may be standing in for something else, and the results are rough.", "All of one atom's couplings add up to: Mn1 +8.41, Mn2 +28.0, Mn3 +3.83, Mn4 +2.60, Mn5 +8.53 meV. In such a sum each counts as positive where it favours this order. In the model, parallel spins lie 11 meV per spin above this order, with the structure held.", "Cooled in UppASD, the model ends in a spiral or canted state, 0.66 meV per spin below this order. That gain is 11.1% of the cooled state's energy. In that state the Mn3–Mn3 pairs at 3.22 Å that are parallel in this order have a mean cosine of −1.00, and the Mn3–Mn5 pairs at 3.34 Å that are parallel in this order have a mean cosine of −1.00.", "In a classical Monte Carlo (UppASD) the cooled state orders at 4.2 K, against 88 K in mean field. Since that state isn't the collinear order that was calculated, neither of its temperatures is given as a value. In one direction its order has next to no stiffness, since its layers or chains are hardly coupled or since couplings cancel, and a lone layer or chain of such spins never quite orders. So the Monte Carlo's figure is only an estimate: the temperature at which the order spreads across the finite sample that was simulated, or across one of its layers. Whether and where the real crystal orders would depend on its anisotropy and on quantum fluctuations, which are left out. In a ferrimagnet the Curie–Weiss temperature describes only the susceptibility far above the transition, and says little about the transition itself.", "The remaining notes are on the crystal's structure and ground state.", "The magnetic order is undecided, since the lowest states are too close to rank with confidence."]}, "run_times": {"this_property": ["r²SCAN+U single point, 23 runs (spin-polarised): from 16 s to 84 s (both of those: 59 atoms, 18 k-points) on 16 vCPUs, summing to 11 min.", "UppASD, classical Heisenberg Monte Carlo temperature scan with the model's ground state (9 spins and 16 couplings per cell, supercells of some thousands of spins): 77 s on 16 vCPUs (Intel Xeon).", "Together these used 3.4 vCPU-hours."]}}